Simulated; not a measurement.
{"formula": "Ba4LaTiNb3O15", "space_group": "P3m1", "property": "shifts of the vibrations at Γ with pressure", "method": {"name": "harmonic modes at Γ, from force constants by perturbation theory in r²SCAN, in cells with 2% less and more volume, with the shape and atoms relaxed", "program": "The DFT code, with our own scripts for the modes and their slopes", "known_error": "In our tests on 14 insulators without moments, half of 62 measured slopes, all under 10 cm⁻¹ per GPa, were met within 0.4, and nine in ten within 1.1."}, "notes": ["A Grüneisen parameter is −d ln ν/d ln V, and a slope is that times the frequency over the bulk modulus, both at zero pressure and 0 K.", "A line whose frequency is imaginary or zero is given no shift.", "Under 50 cm⁻¹ neither a Grüneisen parameter nor a slope counts as a value, since a small error in the forces can change them much.", "In our tests, two codes' Grüneisen parameters differed by up to 0.15 for lines above 170 cm⁻¹, and mostly by up to 0.4 for those from 90 to 150, and none under 90 was compared. For a line near 90 cm⁻¹ that pressure softens fast, they were −5.9 and −4.4.", "Polar modes are taken at their transverse frequencies.", "A negative frequency is an imaginary one.", "The remaining notes are on the crystal's structure and ground state.", "In a wide-gap oxide of Ti, V, Nb, Ta, Mo or W, the gap in r²SCAN is typically 0 to 15% below the measured edge of absorption, by our tests."], "caution": "Some of these results are doubtful; see the notes after them.", "structure": {"cell": {"a": 5.74, "c": 11.68}, "sites": [["Ba", "1a", 0, 0, 0], ["Ba", "1a", 0, 0, 0.3691], ["Ba", "1b", "1/3", "2/3", 0.1486], ["Ba", "1c", "2/3", "1/3", 0.5771], ["La", "1b", "1/3", "2/3", 0.7879], ["Ti", "1a", 0, 0, 0.6806], ["Nb", "1b", "1/3", "2/3", 0.4761], ["Nb", "1c", "2/3", "1/3", 0.259], ["Nb", "1c", "2/3", "1/3", 0.8844], ["O", "3d", 0.1695, 0.8305, 0.5827], ["O", "3d", 0.4967, 0.5033, 0.9532], ["O", "3d", 0.4977, 0.5023, 0.3844], ["O", "3d", 0.8311, 0.1689, 0.1858], ["O", "3d", 0.8359, 0.1641, 0.7691]], "relaxed_in": "r²SCAN", "starting_structure": "a calculated one from the Materials Project"}, "values": {"highest_mode_slope_cm-1_per_GPa": null, "highest_mode_gruneisen_parameter": null, "least_gruneisen_parameter_of_modes_from_50_cm-1": null, "modes": [{"frequency_cm-1": -97, "symmetry": "A2", "allowed_in": "neither Raman nor infrared", "gruneisen_parameter": null, "slope_cm-1_per_GPa": null, "kinetic_energy_and_motion": "O 100%"}, {"frequency_cm-1": -74, "symmetry": "E", "allowed_in": "Raman and infrared", "gruneisen_parameter": null, "slope_cm-1_per_GPa": null, "kinetic_energy_and_motion": "La 49%, O 48%"}, {"frequency_cm-1": 43, "symmetry": "E", "allowed_in": "Raman and infrared", "gruneisen_parameter": null, "slope_cm-1_per_GPa": null, "kinetic_energy_and_motion": "O 88%"}, {"frequency_cm-1": 78, "symmetry": "E", "allowed_in": "Raman and infrared", "gruneisen_parameter": null, "slope_cm-1_per_GPa": null, "kinetic_energy_and_motion": "Ba 67%"}, {"frequency_cm-1": 87, "symmetry": "A1", "allowed_in": "Raman and infrared", "gruneisen_parameter": null, "slope_cm-1_per_GPa": null, "kinetic_energy_and_motion": "Ba 61%, La 24%"}, {"frequency_cm-1": 93, "symmetry": "E", "allowed_in": "Raman and infrared", "gruneisen_parameter": null, "slope_cm-1_per_GPa": null, "kinetic_energy_and_motion": "Ba 65%, O 19%, Nb 15%"}, {"frequency_cm-1": 100, "symmetry": "A1", "allowed_in": "Raman and infrared", "gruneisen_parameter": null, "slope_cm-1_per_GPa": null, "kinetic_energy_and_motion": "Ba 77%, La 17%"}, {"frequency_cm-1": 105, "symmetry": "A1", "allowed_in": "Raman and infrared", "gruneisen_parameter": null, "slope_cm-1_per_GPa": null, "kinetic_energy_and_motion": "Ba 60%, La 36%"}, {"frequency_cm-1": 108, "symmetry": "A2", "allowed_in": "neither Raman nor infrared", "gruneisen_parameter": null, "slope_cm-1_per_GPa": null, "kinetic_energy_and_motion": "O 100%"}, {"frequency_cm-1": 116, "symmetry": "E", "allowed_in": "Raman and infrared", "gruneisen_parameter": null, "slope_cm-1_per_GPa": null, "kinetic_energy_and_motion": "Ba 94%"}, {"frequency_cm-1": 118, "symmetry": "A1", "allowed_in": "Raman and infrared", "gruneisen_parameter": null, "slope_cm-1_per_GPa": null, "kinetic_energy_and_motion": "Ba 83%"}, {"frequency_cm-1": 122, "symmetry": "E", "allowed_in": "Raman and infrared", "gruneisen_parameter": null, "slope_cm-1_per_GPa": null, "kinetic_energy_and_motion": "Ba 67%, O 19%"}, {"frequency_cm-1": 141, "symmetry": "A1", "allowed_in": "Raman and infrared", "gruneisen_parameter": null, "slope_cm-1_per_GPa": null, "kinetic_energy_and_motion": "Ba 63%, Nb 19%"}, {"frequency_cm-1": 153, "symmetry": "E", "allowed_in": "Raman and infrared", "gruneisen_parameter": null, "slope_cm-1_per_GPa": null, "kinetic_energy_and_motion": "O 64%, Nb 17%"}, {"frequency_cm-1": 160, "symmetry": "E", "allowed_in": "Raman and infrared", "gruneisen_parameter": null, "slope_cm-1_per_GPa": null, "kinetic_energy_and_motion": "Ba 37%, Nb 37%, O 26%"}, {"frequency_cm-1": 171, "symmetry": "A1", "allowed_in": "Raman and infrared", "gruneisen_parameter": null, "slope_cm-1_per_GPa": null, "kinetic_energy_and_motion": "Nb 71%, O 22%"}, {"frequency_cm-1": 172, "symmetry": "E", "allowed_in": "Raman and infrared", "gruneisen_parameter": null, "slope_cm-1_per_GPa": null, "kinetic_energy_and_motion": "O 72%, Nb 19%"}, {"frequency_cm-1": 184, "symmetry": "E", "allowed_in": "Raman and infrared", "gruneisen_parameter": null, "slope_cm-1_per_GPa": null, "kinetic_energy_and_motion": "O 54%, Nb 20%, Ti 16%"}, {"frequency_cm-1": 203, "symmetry": "A2", "allowed_in": "neither Raman nor infrared", "gruneisen_parameter": null, "slope_cm-1_per_GPa": null, "kinetic_energy_and_motion": "O 100%"}, {"frequency_cm-1": 224, "symmetry": "E", "allowed_in": "Raman and infrared", "gruneisen_parameter": null, "slope_cm-1_per_GPa": null, "kinetic_energy_and_motion": "O 78%, Nb 15%"}, {"frequency_cm-1": 225, "symmetry": "A2", "allowed_in": "neither Raman nor infrared", "gruneisen_parameter": null, "slope_cm-1_per_GPa": null, "kinetic_energy_and_motion": "O 100%"}, {"frequency_cm-1": 234, "symmetry": "A1", "allowed_in": "Raman and infrared", "gruneisen_parameter": null, "slope_cm-1_per_GPa": null, "kinetic_energy_and_motion": "Nb 65%, O 22%"}, {"frequency_cm-1": 241, "symmetry": "E", "allowed_in": "Raman and infrared", "gruneisen_parameter": null, "slope_cm-1_per_GPa": null, "kinetic_energy_and_motion": "O 48%, Nb 42%"}, {"frequency_cm-1": 263, "symmetry": "E", "allowed_in": "Raman and infrared", "gruneisen_parameter": null, "slope_cm-1_per_GPa": null, "kinetic_energy_and_motion": "O 90%"}, {"frequency_cm-1": 274, "symmetry": "A2", "allowed_in": "neither Raman nor infrared", "gruneisen_parameter": null, "slope_cm-1_per_GPa": null, "kinetic_energy_and_motion": "O 100%"}, {"frequency_cm-1": 302, "symmetry": "E", "allowed_in": "Raman and infrared", "gruneisen_parameter": null, "slope_cm-1_per_GPa": null, "kinetic_energy_and_motion": "O 89%"}, {"frequency_cm-1": 307, "symmetry": "A1", "allowed_in": "Raman and infrared", "gruneisen_parameter": null, "slope_cm-1_per_GPa": null, "kinetic_energy_and_motion": "O 62%, Nb 35%"}, {"frequency_cm-1": 320, "symmetry": "A1", "allowed_in": "Raman and infrared", "gruneisen_parameter": null, "slope_cm-1_per_GPa": null, "kinetic_energy_and_motion": "Ti 50%, Nb 29%, O 19%"}, {"frequency_cm-1": 340, "symmetry": "E", "allowed_in": "Raman and infrared", "gruneisen_parameter": null, "slope_cm-1_per_GPa": null, "kinetic_energy_and_motion": "Ti 39%, O 32%, Nb 29%"}, {"frequency_cm-1": 356, "symmetry": "E", "allowed_in": "Raman and infrared", "gruneisen_parameter": null, "slope_cm-1_per_GPa": null, "kinetic_energy_and_motion": "O 95%"}, {"frequency_cm-1": 390, "symmetry": "E", "allowed_in": "Raman and infrared", "gruneisen_parameter": null, "slope_cm-1_per_GPa": null, "kinetic_energy_and_motion": "O 90%"}, {"frequency_cm-1": 416, "symmetry": "A1", "allowed_in": "Raman and infrared", "gruneisen_parameter": null, "slope_cm-1_per_GPa": null, "kinetic_energy_and_motion": "O 98%"}, {"frequency_cm-1": 419, "symmetry": "E", "allowed_in": "Raman and infrared", "gruneisen_parameter": null, "slope_cm-1_per_GPa": null, "kinetic_energy_and_motion": "O 99%"}, {"frequency_cm-1": 426, "symmetry": "A1", "allowed_in": "Raman and infrared", "gruneisen_parameter": null, "slope_cm-1_per_GPa": null, "kinetic_energy_and_motion": "O 91%"}, {"frequency_cm-1": 442, "symmetry": "A1", "allowed_in": "Raman and infrared", "gruneisen_parameter": null, "slope_cm-1_per_GPa": null, "kinetic_energy_and_motion": "O 85%"}, {"frequency_cm-1": 448, "symmetry": "A1", "allowed_in": "Raman and infrared", "gruneisen_parameter": null, "slope_cm-1_per_GPa": null, "kinetic_energy_and_motion": "O 83%"}, {"frequency_cm-1": 485, "symmetry": "E", "allowed_in": "Raman and infrared", "gruneisen_parameter": null, "slope_cm-1_per_GPa": null, "kinetic_energy_and_motion": "O 90%; stretches Nb–O and Ti–O"}, {"frequency_cm-1": 522, "symmetry": "E", "allowed_in": "Raman and infrared", "gruneisen_parameter": null, "slope_cm-1_per_GPa": null, "kinetic_energy_and_motion": "O 99%; stretches Nb–O and Ti–O"}, {"frequency_cm-1": 533, "symmetry": "E", "allowed_in": "Raman and infrared", "gruneisen_parameter": null, "slope_cm-1_per_GPa": null, "kinetic_energy_and_motion": "O 96%; stretches Nb–O"}, {"frequency_cm-1": 552, "symmetry": "A1", "allowed_in": "Raman and infrared", "gruneisen_parameter": null, "slope_cm-1_per_GPa": null, "kinetic_energy_and_motion": "O 92%; stretches Nb–O and Ti–O"}, {"frequency_cm-1": 646, "symmetry": "E", "allowed_in": "Raman and infrared", "gruneisen_parameter": null, "slope_cm-1_per_GPa": null, "kinetic_energy_and_motion": "O 84%, Nb 15%; stretches Nb–O"}, {"frequency_cm-1": 689, "symmetry": "E", "allowed_in": "Raman and infrared", "gruneisen_parameter": null, "slope_cm-1_per_GPa": null, "kinetic_energy_and_motion": "O 84%, Nb 16%; stretches Nb–O"}, {"frequency_cm-1": 739, "symmetry": "A1", "allowed_in": "Raman and infrared", "gruneisen_parameter": null, "slope_cm-1_per_GPa": null, "kinetic_energy_and_motion": "O 91%; stretches Nb–O"}, {"frequency_cm-1": 776, "symmetry": "A1", "allowed_in": "Raman and infrared", "gruneisen_parameter": null, "slope_cm-1_per_GPa": null, "kinetic_energy_and_motion": "O 97%; stretches Nb–O"}, {"frequency_cm-1": 820, "symmetry": "A1", "allowed_in": "Raman and infrared", "gruneisen_parameter": null, "slope_cm-1_per_GPa": null, "kinetic_energy_and_motion": "O 97%; stretches Nb–O"}, {"frequency_cm-1": 853, "symmetry": "A1", "allowed_in": "Raman and infrared", "gruneisen_parameter": null, "slope_cm-1_per_GPa": null, "kinetic_energy_and_motion": "O 95%; stretches Nb–O"}], "bulk_modulus_GPa": 131, "percent_change_of_axes_for_1_percent_of_volume": {"a": 0.27, "c": 0.45}}, "ground_state": {"method": "r²SCAN", "program": "dft", "energy_above_hull_meV_per_atom": 15, "magnetic_order": "none"}, "notes_on_the_results": {"notes": ["The line at 43 cm⁻¹ would turn imaginary within the range of volume, so its slope holds only close to the relaxed crystal.", "An imaginary frequency means that in r²SCAN the crystal would distort along that vibration. Moving the atoms along the vibration at 97i cm⁻¹ would lower the space group to P3.", "No shift counts as a value, since the structure is unstable as calculated.", "Its harmonic spectrum, by frozen waves, has a mode of 99i cm⁻¹ at A, so the crystal may distort at 0 K, and all of this is for the undistorted structure.", "The remaining notes are on the crystal's structure and ground state.", "Learned potentials relaxed some other structures of this formula and put them higher, and DFT didn't calculate them, so one may still be lower."]}, "run_times": {"this_property": ["r²SCAN relaxation in a fixed cell, 5 runs (24 atoms, 196 k-points): from 31 s (4 steps) to 53 s (6 steps) on 16 vCPUs (AMD EPYC), summing to 3.7 min.", "r²SCAN DFPT Γ-point phonons with their ground state, 3 runs (24 atoms, 36 k-points): 30 to 60 s each on 16 vCPUs, summing to 2.2 min.", "Together these used 94 vCPU-minutes."]}}